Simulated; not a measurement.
{"formula": "TiMo2Cr", "space_group": "F-43m", "property": "plasma frequency and Fermi velocity", "method": {"name": "r²SCAN", "program": "The DFT code and BoltzTraP2 26.3.1", "known_error": "In our tests on 28 metals, its plasma frequencies missed the measured ones by 13% in the median and were mostly too high, most of all in the magnets Fe and FeSn, at 1.7 and 2.6 times the measured."}, "notes": ["BoltzTraP2 interpolated the bands from 168 irreducible k-points. The sums over the Fermi surface are at 300 K, without spin–orbit coupling. The plasma frequency is Drude's, unscreened. All electrons are taken to have one mean free path λ, which isn't calculated. Correlations that make electrons heavier are left out.", "These are the figures of the magnetic order that is given, and can change much with that order.", "The remaining notes are on the crystal's structure and ground state.", "r²SCAN puts the magnetic metals Cr, Fe and Co too low in energy beside many of their compounds, so one that has been made can seem unstable, most of all where that element is among its competing phases.", "r²SCAN can give a metal moments that are too large, or that the real one lacks, and can choose the wrong order."], "caution": "The crystal's structure or ground state is in some doubt; see the notes after the results.", "structure": {"cell": {"a": 6.195}, "sites": [["Ti", "4a", 0, 0, 0], ["Mo", "4b", 0.5, 0.5, 0.5], ["Mo", "4c", 0.25, 0.25, 0.25], ["Cr", "4d", 0.75, 0.75, 0.75]], "relaxed_in": "r²SCAN", "starting_structure": "a calculated one from the Open Quantum Materials Database"}, "values": {"plasma_frequency_eV": 5.31, "rms_fermi_velocity_1e5_m_per_s": 4.48, "resistivity_times_mean_free_path_1e-16_ohm_m2": 8.26}, "ground_state": {"method": "r²SCAN", "program": "dft", "energy_above_hull_meV_per_atom": 133, "magnetic_order": "antiferromagnetic"}, "notes_on_the_results": {"notes": ["On their own k-mesh, these sums have 0.80 states per eV and atom at the Fermi level.", "The remaining notes are on the crystal's structure and ground state.", "In its magnetic order, a distortion strains the crystal by up to 0.6%, which is averaged out in the structure that is given."]}, "run_times": {"this_property": ["r²SCAN single point with band energies, 3 runs (8 atoms, 2,048 k-points, spin-polarised): from 25 s (bands at 75 k-points) to 45 s (bands at 168 k-points) on 16 vCPUs (AMD EPYC), summing to 1.7 min.", "BoltzTraP2, band interpolation and Boltzmann transport, 2 runs (8 atoms, 16 bands): 10 s (75 irreducible k-points) and 12 s (168 irreducible k-points) on 4 vCPUs (AMD EPYC).", "Together these used 28 vCPU-minutes."]}}